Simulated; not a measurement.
{"formula": "GdMoO4Br", "space_group": "P-1", "property": "lattice thermal conductivity", "of": {"temperature_K": 300}, "method": {"name": "the phonons' Boltzmann equation with three-phonon, four-phonon and isotope scattering but none by spins, and wave-like tunnelling between branches, on forces from r²SCAN", "program": "The DFT code, phono3py 4.13 and FourPhonon 1.3, with our own scripts for the force constants", "known_error": "In our test of r²SCAN near 300 K on 7 crystals with such strongly damped phonons, it was typically a factor of 1.4 from the measured value, and mostly too low. None of those was a metal or a magnet, or held hydrogen."}, "notes": ["The crystal is taken as perfectly ordered, and any mixing of its elements on one kind of site, as in a solid solution, would usually lower the conductivity, and greatly if their masses differ widely.", "The conductivity is a mean over directions, for the perfect lattice as it is at 0 K, whether or not that survives to this temperature.", "The force constants were fitted to the forces in 142 randomly displaced supercells, with Born charges found by perturbation theory with PBEsol+U, on the crystal as relaxed in that, with a U of 4.38 eV on Mo.", "The forces are those of the ferrimagnetic state that was calculated, at 0 K. Heat that the spins carry is left out, and so is their scattering of phonons. That scattering would lower the lattice's part, above all where the spins are disordered. In our test at 300 K, MnF₂, MnO and MnTe, and NiO and Fe₂O₃ with a U, came out at 0.7 to 1.4 times their measured conductivities, but Cr₂O₃ at 3.4 times.", "The strongest bonds set the cubic forces' share, which says little of a loosely held atom.", "The carriers' medians are weighted by the heat that each mode carries, and that of the free path needn't be the product of the other two. These medians follow whichever modes still carry the heat, so more scattering can raise them.", "Branches are counted from the lowest at each wavevector.", "The phonons' mesh has 245 wavevectors, and a listed mode's share of the heat is that of all its equivalent wavevectors together. The modes nearest Γ also stand for the longer waves that the mesh misses, so their shares, and those of the lowest frequencies, depend on the mesh. The four-phonon rates are sampled at random, so the lifetime and share of a mode that is scattered mostly that way can be far off.", "Tunnelling between branches is in the conductivity, and is left out of the shares of the heat and of the medians.", "An element's sites are numbered in the order in which the structure lists them.", "The heat capacity and the diffusivity too are the vibrations' alone.", "Wavevectors q are in the reciprocal axes of the conventional cell.", "The remaining notes are on the crystal's structure and ground state.", "The gap in r²SCAN is typically 20 to 30% too narrow, by our tests.", "r²SCAN can choose the wrong magnetic order, or give one to a crystal that really has none."], "caution": "Some of these results are doubtful; see the notes after them.", "values": {"conductivity_W_per_m_K": 1.0, "conductivity_by_axis_W_per_m_K": {"a": 1.1, "b": 0.86, "c": 1.0}, "principal_conductivities_W_per_m_K": [0.81, 1.0, 1.3], "isotopically_pure_conductivity_W_per_m_K": 1.0, "conductivity_in_100_nm_grains_W_per_m_K": 0.92, "conductivity_by_axis_within_one_100_nm_grain_W_per_m_K": {"a": 0.97, "b": 0.79, "c": 0.88}, "frequency_below_which_heat_is_carried_in_100_nm_grains_cm-1": {"50%": 47, "90%": 282}, "percent_of_heat_by_the_lowest_three_branches_in_100_nm_grains": 44, "lattice_thermal_diffusivity_mm2_per_s": 0.57, "isochoric_heat_capacity_MJ_per_m3_K": 1.83, "heat_carriers": {"median_free_path_nm": 5.5, "median_speed_km_per_s": 1.7, "median_lifetime_ps": 3.4, "percent_of_heat_capacity_that_carries_half_the_heat": 1.1}, "frequency_below_which_heat_is_carried_cm-1": {"50%": 36, "90%": 192}, "percent_of_heat_by_frequency_cm-1": {"0 to 100": 80, "100 to 200": 11, "200 to 300": 2, "300 to 400": 2, "400 to 500": 0, "500 to 600": 0, "600 to 700": 0, "700 to 800": 1, "over 800": 4}, "percent_of_heat_by_branch": {"1": 16, "2": 28, "3": 8, "4": 4, "5": 3, "6": 3, "7 to 84": 38}, "modes_that_carry_the_most_heat": [{"branch": 2, "at": "q = (0, 1/7, 0)", "equivalent_wavevectors": 2, "frequency_cm-1": 15, "speed_km_per_s": 3.4, "lifetime_ps": 40, "percent_of_heat": 8.1}, {"branch": 2, "at": "q = (0, 1/7, −1/5)", "equivalent_wavevectors": 2, "frequency_cm-1": 20, "speed_km_per_s": 3.8, "lifetime_ps": 16, "percent_of_heat": 4.0}, {"branch": 2, "at": "q = (0, 0, 1/5)", "equivalent_wavevectors": 2, "frequency_cm-1": 15, "speed_km_per_s": 2.3, "lifetime_ps": 37, "percent_of_heat": 3.1}, {"branch": 3, "at": "q = (0, 1/7, −1/5)", "equivalent_wavevectors": 2, "frequency_cm-1": 31, "speed_km_per_s": 4.0, "lifetime_ps": 7.9, "percent_of_heat": 2.1}, {"branch": 2, "at": "q = (1/7, 0, −1/5)", "equivalent_wavevectors": 2, "frequency_cm-1": 20, "speed_km_per_s": 2.5, "lifetime_ps": 16, "percent_of_heat": 1.8}, {"branch": 2, "at": "q = (1/7, 0, 0)", "equivalent_wavevectors": 2, "frequency_cm-1": 17, "speed_km_per_s": 2.3, "lifetime_ps": 16, "percent_of_heat": 1.6}, {"branch": 2, "at": "q = (0, 2/7, 0)", "equivalent_wavevectors": 2, "frequency_cm-1": 28, "speed_km_per_s": 3.3, "lifetime_ps": 12, "percent_of_heat": 1.6}, {"branch": 2, "at": "q = (1/7, −1/7, 0)", "equivalent_wavevectors": 2, "frequency_cm-1": 28, "speed_km_per_s": 2.8, "lifetime_ps": 12, "percent_of_heat": 1.5}], "heat_capacity_weighted_anharmonic_linewidth_percent_of_frequency": 4.3, "cubic_forces_at_classical_thermal_displacements_percent_of_harmonic": 15, "four_phonon_percent_of_heat_carrying_phonons_scattering": 26, "tunnelling_percent_of_conductivity": 32}, "structure": {"cell": {"a": 6.911, "b": 7.283, "c": 11.048, "alpha": 105.4, "beta": 107.39, "gamma": 92.94}, "sites": [["Gd", "2i", 0.1099, 0.3487, 0.2323], ["Gd", "2i", 0.1474, 0.1226, 0.7316], ["Mo", "2i", 0.2314, 0.814, 0.1336], ["Mo", "2i", 0.2742, 0.5929, 0.6289], ["O", "2i", 0.1047, 0.0173, 0.1795], ["O", "2i", 0.1236, 0.6516, 0.2006], ["O", "2i", 0.1586, 0.7932, 0.7003], ["O", "2i", 0.1688, 0.7291, 0.9612], ["O", "2i", 0.1729, 0.5091, 0.4547], ["O", "2i", 0.2125, 0.4184, 0.7009], ["O", "2i", 0.4609, 0.3527, 0.3276], ["O", "2i", 0.5031, 0.1323, 0.7937], ["Br", "2i", 0.2422, 0.014, 0.482], ["Br", "2i", 0.31, 0.2869, 0.0207]], "relaxed_in": "r²SCAN", "starting_structure": "a calculated one from the Materials Project"}, "ground_state": {"method": "r²SCAN", "program": "dft", "energy_above_hull_meV_per_atom": 0, "magnetic_order": "ferrimagnetic", "kind_of_order_is_decided_in_this_method": false}, "notes_on_the_results": {"notes": ["The direction of the lowest principal value lies 26° from b.", "The conductivity would be 29% higher without four-phonon scattering, and 1% lower in the relaxation-time approximation.", "Our own correction for the longest sound waves, which phono3py's mesh samples poorly, gives 10% of the conductivity.", "The grains' walls are taken to scatter every phonon. The conductivity in grains includes 0.34 W/(m K) of tunnelling, which was calculated again with the walls' scattering added to the modes' widths. The values by axis within one grain include tunnelling.", "Tunnelling isn't calculated again for the mean values without four-phonon scattering and with one isotope of each element, but is held at 0.33 W/(m K).", "By the fitted force constants, the lowest optical mode at Γ is 32 cm⁻¹, moving the atoms mostly along b, with 77% of its kinetic energy on Br (73% on Br2) and 11% on O; and the lowest mode of the waves that double the cell, at q = (0, 0, 1/2), is 19 cm⁻¹, moving the atoms mostly along b, with 38% of its kinetic energy on Br (37% on Br2), 33% on Gd (26% on Gd1), 15% on Mo (11% on Mo1) and 14% on O. Under 40 cm⁻¹ the fit can be off by tens of cm⁻¹, and can hide a weak instability. A mode can be low because its atoms are heavy, so these shares needn't show which atom is held most loosely.", "At 300 K its phonons are strongly damped. Heat then also shifts their frequencies, which is left out, and can change the value by a third or more.", "A separate calculation of its harmonic spectrum, by frozen waves, found no imaginary mode at its own wavevectors.", "The remaining notes are on the crystal's structure and ground state.", "Learned potentials relaxed some other structures of this formula and put them higher, and DFT didn't calculate them, so one may still be lower.", "The magnetic order is undecided, since the lowest states are too close to rank with confidence. Its opposed Gd moments are equal, as in an antiferromagnet, and it counts as ferrimagnetic only because no symmetry relates their sites."]}, "run_times": {"this_property": ["Drawing of randomly displaced supercells: 5 s on 4 vCPUs (AMD EPYC).", "r²SCAN single point, 146 runs (spin-polarised): from 24 s (84 atoms, 4 k-points) to 2.9 min (140 atoms, 4 k-points) on 16 vCPUs, summing to 2.6 h.", "PBEsol+U single point, 2 runs (28 atoms, spin-polarised): 11 s (20 k-points) and 21 s (96 k-points) on 16 vCPUs (AMD EPYC).", "PBEsol+U relaxation (28 atoms, 20 k-points, spin-polarised, 7 steps): 27 s on 16 vCPUs (Intel Xeon).", "PBEsol+U single point with band energies, 2 runs (28 atoms, 96 k-points, spin-polarised): 36 s (bands at 52 k-points) and 78 s (bands at 109 k-points) on 16 vCPUs.", "PBEsol+U DFPT permittivity and Born charges with their ground state (28 atoms, 40 k-points, further k-points of its own for the field's response, spin-polarised): 4.1 min on 16 vCPUs (AMD EPYC).", "phono3py and FourPhonon, phonon Boltzmann transport with three-phonon scattering and randomly sampled four-phonon processes, after a fit of force constants to given forces (28 atoms, 245 three-phonon q-points): 21 min on 32 vCPUs (AMD EPYC).", "Together these used 55 vCPU-hours."]}}